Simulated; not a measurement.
{"formula": "V4O5F7", "space_group": "P1", "property": "effective masses", "method": {"name": "r²SCAN+U without spin–orbit coupling or phonons, as the bare bands' conductivity masses, averaged over each edge's carriers at 300 K", "program": "The DFT code and BoltzTraP2 26.3.1"}, "notes": ["A carrier's mass is the harmonic mean over directions.", "The distance to the next band is the least at one k-point, among the states within 0.1 eV of the edge.", "A density-of-states mass is that of one band with both spins which would hold as many carriers.", "The moments are held in their order, which a real crystal may have lost at 300 K. Another order, even of nearly the same energy, can halve or double a heavy mass.", "Values are capped at 50 mₑ. A heavier mass is only rough, and the interpolation's noise can make it far too light.", "These masses can depend strongly on the U, and with the same U two codes differed by a quarter in one of our tests. Real carriers in such a crystal may hop as small polarons, which are left out.", "Coordinates of k are in the reciprocal axes of the conventional cell.", "The remaining notes are on the crystal's structure and ground state.", "In our tests on five chlorides and bromides, the gap in r²SCAN with a U was up to 1.5 eV too narrow. We have tested no fluoride, whose gap may be several eV too narrow.", "r²SCAN+U can choose the wrong magnetic order, or give one to a crystal that really has none.", "A U can give moments to a compound with one d electron that really has none, as it does the metal SrVO₃, and VO₂, whose ions really pair."], "caution": "Some of these results are doubtful; see the notes after them.", "values": {"electron_mass_mₑ": 2.2, "electron_masses_by_direction_mₑ": {"at 33° from the normal to the bc plane": 0.78, "at 31° from c": 16, "at 45° from a": "over 50"}, "electron_density_of_states_mass_mₑ": 3.2, "effective_density_of_conduction_states_at_300_K_per_cm3": 1.5e+20, "conduction_bottom_at": "zone-boundary point k = (0.5, 0.5, 0)", "distance_to_the_next_conduction_band_of_its_spin_eV": 0.34, "distance_to_the_conduction_bottom_of_the_other_spin_eV": 0.71, "hole_mass_mₑ": 6.0, "hole_masses_by_direction_mₑ": {"at 34° from the normal to the ac plane": 2.8, "at 36° from the normal to the ab plane": 13, "at 35° from a": 14}, "hole_density_of_states_mass_mₑ": 3.7, "effective_density_of_valence_states_at_300_K_per_cm3": 1.8e+20, "valence_top_at": "zone-boundary point k = (0, 0.5, 0.5)", "distance_to_the_next_valence_band_of_its_spin_eV": 0.1, "distance_to_the_valence_top_of_the_other_spin_eV": 1.65}, "structure": {"cell": {"a": 5.134, "b": 5.245, "c": 8.846, "alpha": 74.25, "beta": 89.66, "gamma": 60.5}, "sites": [["V", "1a", 0, 0, 0], ["V", "1a", 0.2282, 0.5279, 0.7519], ["V", "1a", 0.4728, 0.9776, 0.4967], ["V", "1a", 0.7546, 0.4784, 0.2655], ["O", "1a", 0.114, 0.2544, 0.3448], ["O", "1a", 0.1276, 0.2231, 0.9213], ["O", "1a", 0.1779, 0.7164, 0.8826], ["O", "1a", 0.3084, 0.7283, 0.6], ["O", "1a", 0.6545, 0.7648, 0.382], ["F", "1a", 0.2604, 0.2341, 0.6365], ["F", "1a", 0.3022, 0.728, 0.1813], ["F", "1a", 0.6243, 0.2568, 0.4342], ["F", "1a", 0.634, 0.218, 0.8379], ["F", "1a", 0.7499, 0.2347, 0.1354], ["F", "1a", 0.7907, 0.7448, 0.0862], ["F", "1a", 0.8054, 0.7314, 0.6788]], "relaxed_in": "r²SCAN+U (U = 1 eV on V)", "starting_structure": "a calculated one from the Materials Project"}, "ground_state": {"method": "r²SCAN+U", "program": "dft", "energy_above_hull_meV_per_atom": 3, "magnetic_order": "ferromagnetic", "kind_of_order_is_decided_in_this_method": false}, "notes_on_the_results": {"notes": ["Electrons, whose edge lies at the zone-boundary point k = (0.5, 0.5, 0): 0.78 mₑ at 33° from the normal to the bc plane, 16.2 at 31° from c and 63 at 45° from a, with a harmonic mean of 2.19. Their density-of-states mass, that of one band with both spins which would hold as many carriers as all their valleys do, is 3.25 mₑ. At the edge's own wavevector, the next band of its spin lies 0.55 eV higher. Among the states within 0.1 eV of the edge, that vertical distance falls to about 0.34 eV. The other spin's edge lies about 0.71 eV higher.", "The gap of these bands, 0.95 eV, is well under HSE06's, 2.47, but HSE06 can overstate the gaps of such compounds, so either may be the nearer.", "The remaining notes are on the crystal's structure and ground state.", "The magnetic order is undecided, since the lowest states are too close to rank with confidence.", "The gap depends on the order: in r²SCAN+U and on the same k-points, another state, with opposed spins and no net moment, has a gap that is 0.10 eV wider."], "on_the_method": {"known_error": "We have no test on magnets or on bands as narrow as its holes', whose masses depend strongly on the functional and the U, and whose real carriers often hop as small polarons."}}, "run_times": {"this_property": ["r²SCAN+U single point with band energies, 5 runs (16 atoms, 224 k-points, spin-polarised): from 36 s (bands at 132 k-points) to 52 s (bands at 320 k-points) on 16 vCPUs (AMD EPYC), summing to 3.7 min.", "BoltzTraP2, band interpolation and Boltzmann transport (16 atoms, 5 bands, 670 irreducible k-points): 9 s on 4 vCPUs (AMD EPYC).", "Together these used 60 vCPU-minutes."]}}